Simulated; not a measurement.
{"formula": "Al2Te2Se", "space_group": "Imm2", "property": "lattice thermal conductivity", "of": {"temperature_K": 600}, "method": {"name": "the phonons' Boltzmann equation with three-phonon, four-phonon and isotope scattering, and wave-like tunnelling between branches, on forces from r²SCAN+rVV10", "program": "The DFT code, phono3py 4.13 and FourPhonon 1.3, with our own scripts for the force constants", "known_error": "In our test of r²SCAN near 300 K on 44 crystals that are bonded in three dimensions, it lay typically 13% above single crystals' measured values and 50% above polycrystals', and one in ten was off by a factor of 2."}, "notes": ["The crystal is taken as perfectly ordered, and any mixing of its elements on one kind of site, as in a solid solution, would usually lower the conductivity, and greatly if their masses differ widely.", "The conductivity is a mean over directions, for the perfect lattice as it is at 0 K, whether or not that survives to this temperature.", "The force constants were fitted to the forces in 218 randomly displaced supercells, with Born charges found by perturbation theory with r²SCAN.", "The strongest bonds set the cubic forces' share, which says little of a loosely held atom.", "The carriers' medians are weighted by the heat that each mode carries, and that of the free path needn't be the product of the other two. These medians follow whichever modes still carry the heat, so more scattering can raise them.", "The carriers' speed along a direction is only its part that way, and the figures that name no direction are of the mean.", "Branches are counted from the lowest at each wavevector.", "The phonons' mesh has 3,094 wavevectors, and a listed mode's share of the heat is that of all its equivalent wavevectors together. The modes nearest Γ also stand for the longer waves that the mesh misses, so their shares, and those of the lowest frequencies, depend on the mesh. The four-phonon rates are sampled at random, so the lifetime and share of a mode that is scattered mostly that way can be far off.", "Tunnelling between branches is in the conductivity, and is left out of the shares of the heat and of the medians.", "Wavevectors q are in the reciprocal axes of the conventional cell. After ≡ comes the shortest equivalent one.", "The values leave out spin–orbit coupling.", "The remaining notes are on the crystal's structure and ground state.", "The gap in r²SCAN+rVV10 is typically 20 to 30% too narrow, by our tests."], "caution": "Some of these results are doubtful; see the notes after them.", "values": {"conductivity_W_per_m_K": 3.0, "conductivity_by_axis_W_per_m_K": {"a": 4.1, "b": 2.8, "c": 2.0}, "isotopically_pure_conductivity_W_per_m_K": 3.0, "conductivity_in_100_nm_grains_W_per_m_K": 2.2, "conductivity_by_axis_within_one_100_nm_grain_W_per_m_K": {"a": 3.1, "b": 2.0, "c": 1.4}, "frequency_below_which_heat_is_carried_in_100_nm_grains_cm-1": {"50%": 49, "90%": 99}, "percent_of_heat_by_the_lowest_three_branches_in_100_nm_grains": 68, "lattice_thermal_diffusivity_mm2_per_s": 2.2, "isochoric_heat_capacity_MJ_per_m3_K": 1.36, "heat_carriers": {"median_free_path_nm": 24, "median_speed_km_per_s": 1.8, "median_lifetime_ps": 13, "percent_of_heat_capacity_that_carries_half_the_heat": 2.3}, "heat_carriers_along_the_best_direction": {"median_speed_km_per_s": 1.5, "median_lifetime_ps": 11, "percent_of_heat_capacity_that_carries_half_the_heat": 1.8}, "heat_carriers_along_the_worst_direction": {"median_speed_km_per_s": 1.2, "median_lifetime_ps": 16, "percent_of_heat_capacity_that_carries_half_the_heat": 0.82}, "frequency_below_which_heat_is_carried_cm-1": {"50%": 41, "90%": 94}, "percent_of_heat_by_frequency_cm-1": {"0 to 20": 15, "20 to 40": 33, "40 to 60": 24, "60 to 80": 12, "80 to 100": 9, "100 to 120": 2, "120 to 140": 0, "over 140": 5}, "percent_of_heat_by_branch": {"1": 30, "2": 25, "3": 20, "4": 4, "5": 5, "6": 7, "7 to 15": 8}, "modes_that_carry_the_most_heat": [{"branch": 3, "at": "q = (1/17, 1/7, 0)", "equivalent_wavevectors": 4, "frequency_cm-1": 21, "speed_km_per_s": 3.5, "lifetime_ps": 45, "percent_of_heat": 1.1}, {"branch": 3, "at": "q = (1/17, 1/7, 1/13)", "equivalent_wavevectors": 8, "frequency_cm-1": 26, "speed_km_per_s": 3.3, "lifetime_ps": 28, "percent_of_heat": 1.1}, {"branch": 3, "at": "q = (0, 0, 1/13)", "equivalent_wavevectors": 2, "frequency_cm-1": 13, "speed_km_per_s": 2.9, "lifetime_ps": 100, "percent_of_heat": 1.0}, {"branch": 1, "at": "q = (1/17, 1/7, 1/13)", "equivalent_wavevectors": 8, "frequency_cm-1": 13, "speed_km_per_s": 1.8, "lifetime_ps": 78, "percent_of_heat": 1.0}, {"branch": 3, "at": "q = (1/17, 0, 0)", "equivalent_wavevectors": 2, "frequency_cm-1": 19, "speed_km_per_s": 3.9, "lifetime_ps": 44, "percent_of_heat": 0.9}, {"branch": 3, "at": "q = (0, 1/7, 1/13)", "equivalent_wavevectors": 4, "frequency_cm-1": 22, "speed_km_per_s": 3.9, "lifetime_ps": 28, "percent_of_heat": 0.9}, {"branch": 3, "at": "q = (0, 1/7, 0)", "equivalent_wavevectors": 2, "frequency_cm-1": 17, "speed_km_per_s": 4.2, "lifetime_ps": 47, "percent_of_heat": 0.8}, {"branch": 2, "at": "q = (1/17, 1/7, 1/13)", "equivalent_wavevectors": 8, "frequency_cm-1": 20, "speed_km_per_s": 2.8, "lifetime_ps": 29, "percent_of_heat": 0.8}], "heat_capacity_weighted_anharmonic_linewidth_percent_of_frequency": 2.1, "cubic_forces_at_classical_thermal_displacements_percent_of_harmonic": 25, "four_phonon_percent_of_heat_carrying_phonons_scattering": 27, "tunnelling_percent_of_conductivity": 3}, "structure": {"cell": {"a": 4.132, "b": 12.202, "c": 5.91}, "sites": [["Al", "4d", 0, 0.1529, 0], ["Te", "4d", 0, 0.3427, 0.2169], ["Se", "2a", 0, 0, 0.2362]], "relaxed_in": "r²SCAN+rVV10", "starting_structure": "a calculated one, made by putting other elements into a structure from the Materials Project or the Crystallography Open Database and relaxing it with the learned potential PET-OMat"}, "ground_state": {"method": "r²SCAN+rVV10", "program": "dft", "energy_above_hull_meV_per_atom": 22, "magnetic_order": "none"}, "notes_on_the_results": {"notes": ["The conductivity would be 53% higher without four-phonon scattering, and 3% lower in the relaxation-time approximation.", "Our own correction for the longest sound waves, which phono3py's mesh samples poorly, gives 6% of the conductivity.", "The grains' walls are taken to scatter every phonon. The conductivity in grains includes 0.09 W/(m K) of tunnelling, which was calculated again with the walls' scattering added to the modes' widths. The values by axis within one grain include tunnelling.", "Tunnelling isn't calculated again for the mean values without four-phonon scattering and with one isotope of each element, but is held at 0.09 W/(m K).", "By the fitted force constants, the lowest optical mode at Γ is 56 cm⁻¹, moving the atoms mostly along a, with 80% of its kinetic energy on Se and 18% on Te; and the lowest mode of the waves that double the cell, at the zone-boundary point q = (0, 0, 1) ≡ (0, 1, 0), is 30 cm⁻¹, moving the atoms mostly along a, with 84% of its kinetic energy on Te and 16% on Al. Under 40 cm⁻¹ the fit can be off by tens of cm⁻¹, and can hide a weak instability. A mode can be low because its atoms are heavy, so these shares needn't show which atom is held most loosely.", "A separate calculation of its harmonic spectrum, by frozen waves, found no imaginary mode at its own wavevectors."]}, "run_times": {"this_property": ["Drawing of randomly displaced supercells: 1 s on 4 vCPUs (AMD EPYC).", "r²SCAN+rVV10 single point, 214 runs: from 9 s (20 atoms, 9 k-points) to 68 s (30 atoms, 12 k-points) on 4 vCPUs, summing to 80 min.", "r²SCAN+rVV10 single point, 8 runs: from 7 s (30 atoms, 8 k-points) to 14 s (30 atoms, 2×2×2 k-mesh) on 16 vCPUs, summing to 89 s.", "r²SCAN DFPT permittivity and Born charges with their ground state (5 atoms, 120 k-points, 360-point k-mesh for the density and further k-points of its own for the field's response): 64 s on 4 vCPUs (Intel Xeon 6975P-C).", "phono3py and FourPhonon, phonon Boltzmann transport with three-phonon scattering and randomly sampled four-phonon processes, after a fit of force constants to given forces (5 atoms, 3,094 three-phonon q-points): 5.9 min on 16 vCPUs (Intel Xeon).", "Together these used 7.4 vCPU-hours."]}}